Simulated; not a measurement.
{"formula": "Ba2SrRe2O9", "space_group": "R-3m", "property": "band gap", "method": {"name": "HSE06, without phonons or spin–orbit coupling", "program": "dft", "known_error": "In our one test on a magnet of a 4d or 5d metal HSE06's gap was about 2 eV wider than the measured one, and in 44 magnetic insulators of 3d metals it missed by 0.7 eV on average."}, "notes": ["Whether the gap is direct is judged in the zone of the magnetic cell, which is 4 times as large as the crystal's primitive cell and folds its bands.", "HSE06 with spin–orbit coupling isn't set up here for magnets.", "Spin–orbit coupling, which is left out, may change this gap.", "An atomic sphere holds only a third to three quarters of a 4d or 5d ion's spin.", "The remaining notes are on the crystal's structure and ground state.", "Without a U, r²SCAN can turn an insulating oxide or halide with moments into a metal.", "The magnetic orders were compared without spin–orbit coupling, which is strong on Re, and can change which is lowest.", "r²SCAN can give a metal moments that are too large, or that the real one lacks, and can choose the wrong order."], "caution": "Some of these results are doubtful; see the notes after them.", "structure": {"cell": {"a": 5.632, "c": 20.808}, "sites": [["Ba", "6c", 0, 0, 0.2106], ["Sr", "3a", 0, 0, 0], ["Re", "6c", 0, 0, 0.3907], ["O", "9e", 0.5, 0, 0], ["O", "18h", 0.1612, 0.8388, 0.5643]], "relaxed_in": "r²SCAN", "starting_structure": "a calculated one, made by putting other elements into a structure from the Materials Project or the Crystallography Open Database and relaxing it with the learned potential PET-OMat"}, "values": {"band_gap_eV": 0.55, "gap_type": "indirect", "least_direct_gap_eV": 0.74, "band_gap_with_spin_orbit_eV": null, "sizes_of_the_largest_moments_within_atomic_spheres_μB": {"Re": 0.39}}, "ground_state": {"method": "r²SCAN", "program": "dft", "energy_above_hull_meV_per_atom": 0, "band_gap_eV": 0.0, "band_gap_with_spin_orbit_eV": 0.0, "magnetic_order": "antiferromagnetic"}, "notes_on_the_results": {"notes": ["HSE06's state is the lower of two that were found with the d or f orbitals filled differently, by 7 meV per atom.", "HSE06's run for the gap ends with other moments than the ground state's: the moment on one Re goes from 0.01 to 0.33 μB.", "HSE06 can hold up moments and open a false gap in a compound of a 4d or 5d metal that is really a metal, as many ruthenates and molybdates are.", "The structure was relaxed as a metal's, since r²SCAN leaves it no gap.", "The remaining notes are on the crystal's structure and ground state.", "In its magnetic order, a distortion strains the crystal by up to 0.3% and shifts atoms by up to 0.02 Å, which is averaged out in the structure that is given.", "Spin–orbit coupling takes the ground state's largest spin moment from 0.30 to 0.20 μB."]}, "run_times": {"this_property": ["HSE06 single point with band energies, 4 runs (56 atoms, 12 k-points, spin-polarised): from 6.9 min (bands at 7 k-points) to 16 min (bands at 14 k-points) on 32 vCPUs (Intel Xeon), summing to 46 min.", "PBEsol+U single point, 5 runs (56 atoms, 4 k-points, spin-polarised): 31 s to 4.0 min each on 4 vCPUs (Intel Xeon), summing to 6.6 min.", "PBEsol+U search for the lowest filling of the orbitals (56 atoms, 4 k-points, spin-polarised, light settings): 12 min on 16 vCPUs (Intel Xeon).", "PBEsol+U single point (56 atoms, 4 k-points, spin-polarised): 6.7 min on 4 vCPUs (Intel Xeon).", "Together these used 29 vCPU-hours."]}}